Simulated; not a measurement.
{"formula": "Au6ZnIn", "space_group": "Fmmm", "property": "Mössbauer parameters", "of": {"nucleus": "197Au"}, "method": {"name": "r²SCAN", "program": "dft", "known_error": "Those of linear gold(I) were 11 to 38% too small, and those of square-planar gold(III) up to 1.9 mm/s off, most of all where the measured one is near zero."}, "notes": ["Spin–orbit coupling is left out, which can move the gradients at and beside Au and In. In our tests it moved some heavy elements' by next to nothing, and Bi's in Bi₂Se₃ by over half."], "caution": "Some of these results are doubtful; see the notes after them.", "structure": {"cell": {"a": 6.965, "b": 7.192, "c": 11.397}, "sites": [["Au", "8i", 0, 0, 0.2422], ["Au", "16j", 0.25, 0.25, 0.1231], ["Zn", "4a", 0, 0, 0], ["In", "4b", 0, 0, 0.5]], "relaxed_in": "r²SCAN", "starting_structure": "a calculated one from the Alexandria database"}, "values": {"sites": {"Au1": {"isomer_shift_mm_per_s": null, "quadrupole_splitting_mm_per_s": -0.05, "Vzz_1e21_V_per_m2": -0.47, "asymmetry": 0.74, "Vzz_axis": "along b"}, "Au2": {"isomer_shift_mm_per_s": null, "quadrupole_splitting_mm_per_s": -1.66, "Vzz_1e21_V_per_m2": -15.3, "asymmetry": 0.4, "Vzz_axis": "along c (towards a neighbouring Au)"}}}, "ground_state": {"method": "r²SCAN", "program": "dft", "energy_above_hull_meV_per_atom": 47, "magnetic_order": "none"}, "notes_on_the_results": {"notes": ["The parameters are for atoms at rest. Velocities are for the γ ray of 77.3 keV. The splitting has the sign of eQVzz, for the ground level's tabulated quadrupole moment Q of +547 mb (Stone, IAEA, INDC(NDS)-0833, 2021). A site's number counts its element's sites in the structure's order.", "At Au1 the isomer shift comes out as +0.04 mm/s.", "At Au1, a coarser mesh of k-points changes the quadrupole splitting by 0.01 mm/s.", "At Au2 the isomer shift comes out as +1.06 mm/s.", "By Löwdin's projections in the DFT code, Au1's d orbitals hold 9.77 electrons, and dxy + dx²−y² − (dxz + dyz)/2 − dz² is −0.01, with z along the axis of Vzz; Au2's d orbitals hold 9.74 electrons, and dxy + dx²−y² − (dxz + dyz)/2 − dz² is 0.00, with z along the axis of Vzz. These counts move charge from anions to cations, so they compare only between sites with like neighbours, and to about 0.03 electron. A positive imbalance makes Vzz more positive, but uneven p orbitals, which aren't counted, often outweigh it.", "The isomer shift is against a source in Pt, from the density at the nucleus by a straight line that is fitted to the measured shifts of 12 sites. It misses those by nearly a fifth of their range, so the shift isn't given as a value."]}, "run_times": {"this_property": ["r²SCAN single point with electric field gradients (8 atoms, 2,880 k-points): 2.5 min on 4 vCPUs (Intel Xeon).", "r²SCAN single point with electric field gradients on a coarser k-mesh as a check (8 atoms, 1,440 k-points): 50 s on 4 vCPUs (Intel Xeon).", "r²SCAN single point (8 atoms, 720 k-points): 40 s on 4 vCPUs (AMD EPYC).", "Together these used 16 vCPU-minutes."]}}